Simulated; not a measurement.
{"formula": "LuNi", "space_group": "Pnma", "property": "relaxed structure and ground state", "method": {"name": "optB88-vdW", "program": "VASP 6.6.1", "in_general": "The crystal is relaxed with density functional theory in VASP, a plane-wave PAW code, using optB88-vdW, a nonlocal van der Waals functional, with spin. DFT starts from a learned potential's guess (PET-MAD or PET-OMat) where that lies near the starting structure, and from the starting structure too where the guess goes far. A few collinear magnetic orders are tried wherever a moment survives, and the relaxation keeps the starting symmetry unless such an order lowers it. All this is at 0 K, for perfectly ordered crystals, without zero-point energy, spin–orbit coupling or a Hubbard U. VASP gives the energies, forces and stresses, and our own optimiser moves the atoms and the cell, with the stress corrected for the finite cutoff."}, "values": {"volume_Å3_per_atom": 18.51, "density_g_per_cm3": 10.48, "formation_energy_eV_per_atom": -0.56, "band_gap_eV": 0.0, "magnetic_order": "none"}, "structure": {"cell": {"a": 6.853, "b": 4.074, "c": 5.305}, "sites": [["Lu", "4c", 0.1795, 0.25, 0.133], ["Ni", "4c", 0.038, 0.25, 0.6316]], "relaxed_in": "optB88-vdW", "starting_structure": "a calculated one from the Materials Project", "before_relaxation": {"space_group": "Pnma", "cell": {"a": 6.887, "b": 4.015, "c": 5.297}, "sites": [["Lu", "4c", 0.1798, 0.25, 0.1321], ["Ni", "4c", 0.0355, 0.25, 0.626]]}}, "notes_on_the_results": {"notes": ["Relaxed LuNi: space group Pnma, 8 atoms in the primitive cell, 18.51 Å³ per atom, 10.48 g/cm³", "Neighbours: Lu has 7 Ni (2 at 2.81, 3 at 2.82 and 2 at 2.83 Å) and 6 Lu (4 at 3.48 and 2 at 3.49 Å). Ni has 2 Ni at 2.52 Å (108° apart) and 7 Lu (2 at 2.81, 3 at 2.82 and 2 at 2.83 Å).", "Formation energy: −0.560 eV per atom, from hcp Lu (space group P6_3/mmc) and ferromagnetic fcc Ni (space group Fm-3m).", "Magnetism: no moments. No lower state came from starting with parallel or opposed spins.", "Band gap (optB88-vdW): none, so it is a metal. The density of states at the Fermi level, averaged over about 0.1 eV, is 0.65 per eV per atom."]}, "run_times": {"this_calculation": ["VASP, optB88-vdW single point, 10 runs (8 atoms): from 74 s (36 k-points, spin-polarised, light settings) to 3.3 min (160 k-points, spin-polarised, light settings) on 16 vCPUs, summing to 23 min.", "VASP, optB88-vdW single point, 2 runs (16 atoms, 105 k-points, spin-polarised, light settings): 6.2 to 6.5 min each on 32 vCPUs (Intel Xeon).", "The learned potential PET-OMat, finite-difference Hessian to precondition DFT's relaxation, 2 runs (8 atoms): 8 s each on 4 vCPUs (Intel Xeon).", "VASP, optB88-vdW relaxation, 2 runs (8 atoms): 6.6 min (120 k-points, 4 steps) and 8.8 min (320 k-points, 3 steps) on 16 vCPUs (AMD EPYC).", "VASP, optB88-vdW single point with band energies (8 atoms, 280 k-points, bands at 170 k-points): 11 min on 16 vCPUs (AMD EPYC).", "Together these used 20 vCPU-hours."]}}